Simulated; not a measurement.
{"material": "amorphous B₀.₉Al₀.₁O₁.₅ on monolayer WS₂", "family": "amorphous insulators on monolayer channels", "design": {"channel": "WS2", "host": "B", "guest": "Al", "share": 0.1, "nitrogen": 0}, "what": "one periodic stack of amorphous B₀.₉Al₀.₁O₁.₅ and monolayer WS₂, with two interfaces", "formula": "Al6W12B52H8O91S24", "method": "A stack is periodic, with one perfect trigonal prismatic sheet of 12 formula units between the two faces of a film of the insulator. The film was melted and quenched alone by the learned potential PET-MAD, with every mass set to 25 u, and four hydrogens on each face, which extra anions balance (two H₂O in an oxide). Restraints kept it within 21 Å, the anions apart, and each hydrogen on an anion near its face. That potential, with D3's dispersion, laid the sheet on the film and set the stack's height. Then r²SCAN+rVV10 relaxed its atoms for up to about eight steps at Γ, and r²SCAN at one other k-point lined up the sheet and the film's middle by the potentials at their atoms. The insulator's edges are medians over 6 cells of the glass alone, which PET-MAD quenched and r²SCAN relaxed. They are from PBE0 with 1/ε∞ of exact exchange, in one snapshot of PET-MAD's zero-point and 300 K vibrations. The sheet is cut from the 2H crystal, as r²SCAN+rVV10 relaxes that. Its edges are the free sheet's in HSE06, each moved as spin–orbit coupling moves r²SCAN's. The code is our DFT code, but for the crystal, the spin–orbit shifts and the glass's ε∞, which are VASP's. VASP is version 6.6.1, in our patched build r9 for the channel, and its unpatched build for the permittivity. Stacks and cells of the glass are tested by their structures, with limits of our own, and those that fail are left out of the means. A stack fails if its film flew apart in the melt, if its film is polarised, if it holds a molecule of N₂, or if it partly crystallised. A cell of the glass fails for either of the last two reasons, and also counts as partly crystallised if neighbouring cations' bond-order vectors q₆ overlap by over 0.5 on average. One with a bond between two anions is also run in r²SCAN on 2×2×2 k-points, and fails unless it has a gap of at least 0.5 eV there. Any that fail several tests are counted under only one. The method's own check against measurements was made without these tests. A film counts as polarised if its ions' formal charges, such as −2 for O, add up to a dipole of over 15 e Å, or if its potential varies by over 1 eV with depth. That potential is r²SCAN's at the atoms, less the bulk glass's, averaged over each of six layers 3 Å deep, and without the part that the two surfaces share in the median of this design's films. In 1 of the 6 cells of the glass that count, the conduction edge passes over a different number of empty levels in the snapshot than at rest, so its shift with the vibrations is partly a change of level.", "check_against_measurements": {"summary": "This method failed its check, against 20 barriers for holes by photoemission on MoS₂ and WS₂ of one or more layers. A change of insulator was 1.31 eV off (root mean square), where 0.5 was allowed and predicting no change gives 1.28. The values were 1.0 eV off, and the worst, one each of TiO₂ and ZnO, 2.5 eV. Three changes of channel on silica were 0.95 eV off, against 0.57. Six conduction edges by internal photoemission were from 0.4 eV too low to 1.4 eV too high. These figures are from before hydrogen was tethered to the anions in the melt. The channel's gap, which the barrier for electrons subtracts, is unchecked, as are the density, the permittivity and the bonds.", "properties": {}}, "caveats": ["A stack has a gap if r²SCAN gives it over 0.3 eV at its one k-point. The others are averaged in, and the mean is unsound if they are the majority.", "By our own rule, a cell is partly crystallised if its cations' strongest Bragg peak is over half a perfect crystal's. Glassy ones have 0.15 to 0.4 of it, and some lie between.", "The hybrid's gaps of these glasses can miss those of real films by about 2 eV either way. Silica's is 9.9 eV against a measured 8.9 (Afanas'ev and Stesmans, 2000).", "The quick quench leaves defects in some films, such as molecules of water, or silicon with under four anions."], "caution": "Some of these results are doubtful; see the notes after them.", "this_stack": {"electron_barrier_ev": 4.295, "hole_barrier_ev": 3.647, "r2scan_gap_at_one_k_point_ev": 2.459}, "mean_of_all_stacks": {"electron_barrier_ev": 3.262, "hole_barrier_ev": 4.68, "percent_with_a_gap": 100.0}, "stacks_in_the_mean": "7 of 16", "partly_crystallised": false, "strongest_bragg_peak_of_the_cations": 0.203, "closest_pair_across_without_hydrogen": {"atoms": "S–Al", "angstrom": 2.53}, "hydrogens_on_no_anion": 0, "oxygens_with_two_or_more_hydrogens": 2, "quench_ps": 14.4, "structure_from_learned_potential": {"lattice_angstrom": [[10.97, 0.0, 0.0], [-5.485, 9.5, 0.0], [0.0, 0.0, 28.43]], "sites_fractional": [["W", 0.154, 0.6347, 0.0499], ["S", 0.8197, 0.3002, 0.9954], ["S", 0.8218, 0.3019, 0.1054], ["W", 0.3204, 0.9672, 0.0511], ["S", 0.9876, 0.6344, 0.9949], ["S", 0.9874, 0.634, 0.1052], ["W", 0.1528, 0.1337, 0.0503], ["S", 0.8203, 0.8003, 0.9952], ["S", 0.821, 0.8009, 0.1054], ["W", 0.3184, 0.4653, 0.0501], ["S", 0.9867, 0.1335, 0.995], ["S", 0.9863, 0.1349, 0.1047], ["W", 0.4874, 0.8018, 0.0511], ["S", 0.1538, 0.4676, 0.9947], ["S", 0.152, 0.4668, 0.1043], ["W", 0.4876, 0.3017, 0.051], ["S", 0.155, 0.9677, 0.9957], ["S", 0.1531, 0.9678, 0.1054], ["W", 0.6559, 0.6337, 0.0506], ["S", 0.3206, 0.3, 0.9956], ["S", 0.3194, 0.3005, 0.1054], ["W", 0.8199, 0.9669, 0.0503], ["S", 0.4876, 0.6344, 0.9961], ["S", 0.4861, 0.6307, 0.1043], ["W", 0.6546, 0.1344, 0.0509], ["S", 0.3226, 0.8028, 0.9958], ["S", 0.32, 0.8001, 0.1058], ["W", 0.8217, 0.4678, 0.05], ["S", 0.487, 0.135, 0.9971], ["S", 0.4879, 0.1351, 0.106], ["W", 0.9872, 0.8003, 0.0503], ["S", 0.6539, 0.4672, 0.9955], ["S", 0.6563, 0.4676, 0.1052], ["W", 0.9865, 0.3004, 0.0497], ["S", 0.6527, 0.9672, 0.9958], ["S", 0.6547, 0.968, 0.1057], ["O", 0.8204, 0.4046, 0.7384], ["B", 0.6998, 0.1228, 0.4559], ["B", 0.0153, 0.5038, 0.8471], ["O", 0.7558, 0.2621, 0.5786], ["O", 0.9462, 0.4926, 0.5584], ["B", 0.4318, 0.4372, 0.5032], ["B", 0.8663, 0.739, 0.3334], ["O", 0.6799, 0.3071, 0.8952], ["B", 0.2129, 0.7006, 0.8006], ["O", 0.4105, 0.7019, 0.5071], ["O", 0.594, 0.7804, 0.3557], ["B", 0.9263, 0.5604, 0.3595], ["O", 0.3852, 0.0987, 0.3188], ["O", 0.1821, 0.6386, 0.7567], ["B", 0.5638, 0.2822, 0.67], ["O", 0.525, 0.7672, 0.2011], ["O", 0.5154, 0.0613, 0.9003], ["O", 0.5064, 0.5614, 0.4801], ["O", 0.8968, 0.143, 0.7086], ["O", 0.9429, 0.5234, 0.6686], ["O", 0.8506, 0.431, 0.3798], ["O", 0.8287, 0.9151, 0.6835], ["B", 0.3763, 0.226, 0.4654], ["O", 0.0072, 0.9769, 0.8057], ["O", 0.5817, 0.0651, 0.4848], ["B", 0.3776, 0.0745, 0.7044], ["B", 0.1858, 0.3494, 0.5335], ["O", 0.7197, 0.3603, 0.8138], ["O", 0.8436, 0.6069, 0.3384], ["O", 0.3208, 0.8361, 0.8031], ["Al", 0.1474, 0.1923, 0.4011], ["B", 0.7677, 0.0704, 0.8566], ["B", 0.2723, 0.5688, 0.3002], ["B", 0.8416, 0.0037, 0.428], ["B", 0.3139, 0.1606, 0.3333], ["B", 0.7756, 0.6569, 0.7408], ["O", 0.157, 0.6096, 0.632], ["B", 0.6943, 0.5341, 0.2219], ["O", 0.4883, 0.8657, 0.5951], ["B", 0.294, 0.3747, 0.333], ["O", 0.874, 0.3911, 0.239], ["O", 0.2946, 0.4831, 0.1964], ["B", 0.6261, 0.7933, 0.4024], ["O", 0.4975, 0.9645, 0.3111], ["O", 0.7015, 0.3806, 0.6654], ["Al", 0.3874, 0.8018, 0.5465], ["O", 0.7311, 0.9418, 0.5813], ["B", 0.0752, 0.5345, 0.6673], ["O", 0.8692, 0.1766, 0.2586], ["B", 0.1519, 0.5063, 0.744], ["O", 0.7751, 0.9099, 0.2153], ["O", 0.1269, 0.3717, 0.4941], ["O", 0.2869, 0.0726, 0.6705], ["O", 0.7304, 0.2347, 0.4273], ["O", 0.181, 0.0819, 0.3575], ["B", 0.9313, 0.3078, 0.2392], ["O", 0.9938, 0.7558, 0.5974], ["O", 0.0495, 0.1119, 0.2105], ["O", 0.6669, 0.0287, 0.8224], ["O", 0.0685, 0.6333, 0.3588], ["Al", 0.6668, 0.0742, 0.287], ["O", 0.0084, 0.3768, 0.8375], ["B", 0.1417, 0.2195, 0.6087], ["O", 0.7439, 0.9513, 0.7565], ["B", 0.3939, 0.9191, 0.7652], ["B", 0.6466, 0.9767, 0.7778], ["O", 0.3278, 0.4098, 0.535], ["O", 0.3354, 0.488, 0.3036], ["O", 0.1054, 0.2735, 0.5712], ["O", 0.8842, 0.2939, 0.5109], ["B", 0.0871, 0.3392, 0.8101], ["O", 0.201, 0.559, 0.259], ["B", 0.6493, 0.1718, 0.8957], ["B", 0.8221, 0.0018, 0.7162], ["O", 0.1901, 0.3348, 0.3644], ["O", 0.8908, 0.7732, 0.7596], ["B", 0.7752, 0.1986, 0.6162], ["O", 0.2478, 0.1895, 0.6054], ["B", 0.011, 0.8584, 0.5686], ["O", 0.365, 0.9517, 0.52], ["O", 0.8263, 0.6504, 0.2201], ["O", 0.2707, 0.2284, 0.4432], ["O", 0.1102, 0.4626, 0.6995], ["O", 0.7676, 0.7617, 0.3117], ["O", 0.2042, 0.754, 0.553], ["B", 0.8666, 0.3555, 0.5506], ["O", 0.7668, 0.0482, 0.4543], ["Al", 0.0538, 0.6375, 0.5913], ["O", 0.6705, 0.4135, 0.2434], ["O", 0.4731, 0.2803, 0.6367], ["O", 0.5213, 0.7458, 0.4341], ["B", 0.0585, 0.9802, 0.3321], ["B", 0.74, 0.3473, 0.2584], ["O", 0.4647, 0.3333, 0.4944], ["O", 0.8739, 0.0385, 0.8554], ["B", 0.4797, 0.6706, 0.475], ["B", 0.6248, 0.9551, 0.6029], ["B", 0.7034, 0.8366, 0.3246], ["O", 0.2829, 0.6584, 0.3341], ["O", 0.813, 0.7686, 0.8378], ["B", 0.7666, 0.7781, 0.6683], ["O", 0.3288, 0.9689, 0.7366], ["B", 0.2028, 0.7192, 0.3434], ["O", 0.5815, 0.5344, 0.2021], ["Al", 0.4714, 0.5944, 0.1909], ["O", 0.7122, 0.5331, 0.7654], ["O", 0.0577, 0.3514, 0.215], ["O", 0.6782, 0.237, 0.2872], ["B", 0.3334, 0.1799, 0.638], ["B", 0.1881, 0.4687, 0.2233], ["B", 0.9976, 0.3495, 0.4813], ["O", 0.7268, 0.665, 0.6977], ["O", 0.4007, 0.1147, 0.459], ["B", 0.9882, 0.079, 0.8262], ["O", 0.3635, 0.2988, 0.3252], ["B", 0.7489, 0.431, 0.7729], ["O", 0.9888, 0.8501, 0.3507], ["O", 0.7686, 0.8651, 0.4132], ["O", 0.0727, 0.1912, 0.6511], ["O", 0.0254, 0.024, 0.293], ["O", 0.5143, 0.1851, 0.7061], ["O", 0.9764, 0.0868, 0.4165], ["Al", 0.8966, 0.0277, 0.2576], ["B", 0.223, 0.8805, 0.536], ["O", 0.904, 0.2615, 0.6379], ["O", 0.0838, 0.2143, 0.8171], ["O", 0.1691, 0.4191, 0.7742], ["O", 0.9816, 0.3831, 0.4362], ["O", 0.6664, 0.0709, 0.6313], ["B", 0.3844, 0.9719, 0.3236], ["O", 0.7454, 0.7576, 0.6214], ["B", 0.9601, 0.2004, 0.6659], ["B", 0.6434, 0.8854, 0.2123], ["O", 0.1372, 0.6314, 0.8394], ["O", 0.2581, 0.8608, 0.3399], ["B", 0.8209, 0.4336, 0.6914], ["O", 0.9045, 0.5057, 0.8668], ["O", 0.9203, 0.9096, 0.5651], ["O", 0.5269, 0.9467, 0.7544], ["O", 0.131, 0.9255, 0.5379], ["O", 0.7557, 0.1381, 0.8944], ["O", 0.6145, 0.9972, 0.2253], ["B", 0.9044, 0.8391, 0.8011], ["O", 0.6879, 0.5125, 0.8706], ["B", 0.8565, 0.3498, 0.4147], ["B", 0.7552, 0.4124, 0.8603], ["O", 0.7475, 0.9654, 0.3038], ["B", 0.7984, 0.8689, 0.5898], ["B", 0.4551, 0.0552, 0.4864], ["H", 0.5139, 0.9577, 0.2224], ["H", 0.8206, 0.7314, 0.2098], ["H", 0.1329, 0.1233, 0.226], ["H", 0.0677, 0.2084, 0.2038], ["H", 0.7398, 0.6084, 0.8562], ["H", 0.4466, 0.0909, 0.8978], ["H", 0.6869, 0.5222, 0.9045], ["H", 0.8199, 0.8369, 0.8608]]}, "structure_after_r2scan": {"lattice_angstrom": [[10.97, 0.0, 0.0], [-5.485, 9.5, 0.0], [0.0, 0.0, 28.43]], "sites_fractional": [["W", 0.0901, 0.5556, 0.047], ["S", 0.7558, 0.2217, 0.9927], ["S", 0.7576, 0.2222, 0.1027], ["W", 0.2561, 0.8884, 0.0479], ["S", 0.9231, 0.5558, 0.9922], ["S", 0.924, 0.5552, 0.1028], ["W", 0.0898, 0.0551, 0.0474], ["S", 0.7568, 0.7213, 0.9922], ["S", 0.7571, 0.7226, 0.1029], ["W", 0.2551, 0.3872, 0.0472], ["S", 0.9231, 0.0546, 0.9918], ["S", 0.9224, 0.0557, 0.102], ["W", 0.4234, 0.7232, 0.0478], ["S", 0.09, 0.3889, 0.9914], ["S", 0.0885, 0.3883, 0.1015], ["W", 0.4231, 0.2221, 0.0478], ["S", 0.09, 0.8883, 0.9924], ["S", 0.0894, 0.8889, 0.103], ["W", 0.5914, 0.5548, 0.0477], ["S", 0.2566, 0.2215, 0.9921], ["S", 0.2558, 0.2216, 0.1028], ["W", 0.7561, 0.8883, 0.0472], ["S", 0.4239, 0.5557, 0.9929], ["S", 0.4232, 0.5538, 0.1021], ["W", 0.5898, 0.0554, 0.0477], ["S", 0.2575, 0.7231, 0.9923], ["S", 0.2558, 0.7213, 0.103], ["W", 0.7571, 0.3888, 0.0474], ["S", 0.4222, 0.0548, 0.993], ["S", 0.4233, 0.0556, 0.1032], ["W", 0.9234, 0.722, 0.0477], ["S", 0.59, 0.3884, 0.9923], ["S", 0.5913, 0.3879, 0.1027], ["W", 0.9232, 0.2221, 0.0467], ["S", 0.5892, 0.889, 0.9922], ["S", 0.5909, 0.8896, 0.1027], ["O", 0.8389, 0.4361, 0.7334], ["B", 0.7121, 0.1354, 0.4659], ["B", 0.0876, 0.5789, 0.8547], ["O", 0.7934, 0.2786, 0.5828], ["O", 0.9694, 0.5241, 0.5709], ["B", 0.4439, 0.4727, 0.4977], ["B", 0.8389, 0.7178, 0.3386], ["O", 0.7498, 0.3699, 0.8958], ["B", 0.2624, 0.7618, 0.8021], ["O", 0.4227, 0.7299, 0.5207], ["O", 0.5751, 0.7723, 0.3699], ["B", 0.9068, 0.5353, 0.355], ["O", 0.3439, 0.0642, 0.3122], ["O", 0.2062, 0.6824, 0.7617], ["B", 0.6011, 0.3298, 0.662], ["O", 0.4735, 0.7064, 0.2025], ["O", 0.5766, 0.1258, 0.8969], ["O", 0.5174, 0.6052, 0.4796], ["O", 0.9598, 0.1928, 0.715], ["O", 0.9804, 0.5761, 0.6696], ["O", 0.8267, 0.4124, 0.3786], ["O", 0.9224, 0.9741, 0.6871], ["B", 0.4035, 0.2601, 0.4598], ["O", 0.1034, 0.0534, 0.8208], ["O", 0.5955, 0.0849, 0.4949], ["B", 0.4195, 0.1129, 0.6936], ["B", 0.1951, 0.3794, 0.531], ["O", 0.8042, 0.4177, 0.815], ["O", 0.8309, 0.5916, 0.3358], ["O", 0.3725, 0.8943, 0.7971], ["Al", 0.153, 0.1977, 0.3998], ["B", 0.8185, 0.1302, 0.8424], ["B", 0.235, 0.5338, 0.2878], ["B", 0.861, 0.0423, 0.438], ["B", 0.2786, 0.1326, 0.3264], ["B", 0.8831, 0.7378, 0.7496], ["O", 0.1979, 0.6578, 0.6384], ["B", 0.6485, 0.4885, 0.2223], ["O", 0.5121, 0.9425, 0.5993], ["B", 0.2696, 0.3523, 0.3228], ["O", 0.8174, 0.3315, 0.2288], ["O", 0.2428, 0.4203, 0.192], ["B", 0.6295, 0.8356, 0.4119], ["O", 0.464, 0.9358, 0.3147], ["O", 0.7376, 0.4344, 0.6589], ["Al", 0.4036, 0.8448, 0.5546], ["O", 0.7056, 0.9134, 0.5799], ["B", 0.1115, 0.5808, 0.6725], ["O", 0.8198, 0.1243, 0.2539], ["B", 0.185, 0.5529, 0.7496], ["O", 0.7223, 0.8491, 0.2206], ["O", 0.128, 0.3934, 0.4925], ["O", 0.3266, 0.1122, 0.6607], ["O", 0.7263, 0.2226, 0.4292], ["O", 0.1553, 0.0651, 0.3564], ["B", 0.877, 0.25, 0.2307], ["O", 0.0137, 0.7937, 0.6052], ["O", 0.996, 0.0484, 0.2095], ["O", 0.7135, 0.0874, 0.8097], ["O", 0.0468, 0.5887, 0.3492], ["Al", 0.6295, 0.0349, 0.2875], ["O", 0.0902, 0.4549, 0.8498], ["B", 0.178, 0.2745, 0.6089], ["O", 0.7785, 0.9804, 0.7478], ["B", 0.4384, 0.9651, 0.7564], ["B", 0.6888, 0.0194, 0.7676], ["O", 0.3353, 0.4311, 0.5285], ["O", 0.3096, 0.464, 0.2925], ["O", 0.1253, 0.3163, 0.5722], ["O", 0.8966, 0.3574, 0.5101], ["B", 0.1559, 0.408, 0.8204], ["O", 0.1379, 0.4923, 0.252], ["B", 0.7118, 0.2322, 0.8909], ["B", 0.8874, 0.049, 0.7168], ["O", 0.1781, 0.3243, 0.358], ["O", 0.9842, 0.8639, 0.7682], ["B", 0.8224, 0.2255, 0.6214], ["O", 0.2776, 0.2371, 0.6014], ["B", 0.0232, 0.8878, 0.5737], ["O", 0.3713, 0.9809, 0.5225], ["O", 0.776, 0.6105, 0.2229], ["O", 0.3, 0.2486, 0.4324], ["O", 0.1368, 0.5049, 0.7058], ["O", 0.7292, 0.7314, 0.3225], ["O", 0.2192, 0.7909, 0.5611], ["B", 0.8917, 0.3927, 0.5565], ["O", 0.8013, 0.0851, 0.4723], ["Al", 0.0734, 0.6735, 0.6024], ["O", 0.6297, 0.3722, 0.2455], ["O", 0.5062, 0.3335, 0.6315], ["O", 0.5472, 0.8174, 0.4499], ["B", 0.0257, 0.9574, 0.3355], ["B", 0.698, 0.3016, 0.256], ["O", 0.4859, 0.3776, 0.4859], ["O", 0.9245, 0.1003, 0.837], ["B", 0.4938, 0.717, 0.4846], ["B", 0.6481, 0.9805, 0.6044], ["B", 0.6717, 0.8129, 0.3341], ["O", 0.2617, 0.6452, 0.3147], ["O", 0.9092, 0.8362, 0.8479], ["B", 0.8458, 0.8338, 0.6755], ["O", 0.3704, 0.01, 0.727], ["B", 0.1755, 0.6891, 0.3335], ["O", 0.5356, 0.4793, 0.1988], ["Al", 0.4201, 0.5341, 0.1909], ["O", 0.8334, 0.6198, 0.7765], ["O", 0.0011, 0.29, 0.2057], ["O", 0.6488, 0.2007, 0.2887], ["B", 0.3682, 0.2269, 0.6318], ["B", 0.1311, 0.4045, 0.2162], ["B", 0.0006, 0.3771, 0.48], ["O", 0.8314, 0.7288, 0.7054], ["O", 0.4339, 0.1519, 0.4618], ["B", 0.0652, 0.1524, 0.8303], ["O", 0.3264, 0.2667, 0.3125], ["B", 0.8239, 0.49, 0.7747], ["O", 0.9575, 0.832, 0.3578], ["O", 0.7731, 0.9249, 0.4116], ["O", 0.1315, 0.2648, 0.6543], ["O", 0.9859, 0.9891, 0.2951], ["O", 0.5573, 0.2216, 0.694], ["O", 0.998, 0.1108, 0.4288], ["Al", 0.8509, 0.9784, 0.259], ["B", 0.2322, 0.9106, 0.5407], ["O", 0.9412, 0.3088, 0.6473], ["O", 0.1639, 0.2905, 0.8315], ["O", 0.213, 0.4703, 0.7785], ["O", 0.9761, 0.3839, 0.433], ["O", 0.7372, 0.0885, 0.6345], ["B", 0.3478, 0.9418, 0.3221], ["O", 0.7765, 0.7982, 0.634], ["B", 0.0148, 0.2602, 0.6728], ["B", 0.5904, 0.8239, 0.2163], ["O", 0.2066, 0.7078, 0.845], ["O", 0.2206, 0.829, 0.3373], ["B", 0.8502, 0.48, 0.6879], ["O", 0.9715, 0.5772, 0.8708], ["O", 0.9254, 0.9301, 0.569], ["O", 0.567, 0.984, 0.7445], ["O", 0.1379, 0.953, 0.5415], ["O", 0.8129, 0.195, 0.8819], ["O", 0.561, 0.9353, 0.2291], ["B", 0.9999, 0.9169, 0.8122], ["O", 0.7479, 0.5674, 0.8662], ["B", 0.846, 0.3404, 0.4138], ["B", 0.8267, 0.4747, 0.8614], ["O", 0.7104, 0.9317, 0.3076], ["B", 0.8044, 0.8818, 0.5949], ["B", 0.4721, 0.0841, 0.4914], ["H", 0.4602, 0.8962, 0.227], ["H", 0.7658, 0.6886, 0.212], ["H", 0.0834, 0.0649, 0.2233], ["H", 0.0121, 0.1413, 0.1988], ["H", 0.8098, 0.6678, 0.8569], ["H", 0.5116, 0.16, 0.8994], ["H", 0.7187, 0.5629, 0.8985], ["H", 0.9186, 0.8939, 0.8747]]}, "definitions": "The barrier for holes is the channel's valence edge less the insulator's, and that for electrons is the insulator's conduction edge less the channel's. By our own rule, the glass's valence edge passes over one filled level for every 20 anions, which in oxides usually puts it 0.2 to 0.7 eV under the highest, and with nitrogen can put it further. Its conduction edge passes over up to as many empty levels that are spread over fewer than ten atoms.", "notes_on_the_results": {"caveats": ["The barriers rest on the dipoles of the film's faces, which the potential and the assumed amount of hydrogen set, and the standard errors leave that out. The potential feels no long-range field, and nothing keeps a film unpolarised. So a stack's barriers are for the film's middle, between faces whose own can differ by up to 1 eV in the stacks that count. An insulator that is grown on a sheet may meet it quite differently, and its screening of the sheet's gap isn't included."]}, "run_times": ["r²SCAN and HSE06 on the channel in our DFT code, 2 runs (3 to 12 atoms): 22 to 28 s each on 16 vCPUs (AMD EPYC, Intel Xeon).", "melt, quench and vibrations of the glass with PET-MAD, 6 runs (130 atoms): 1,109 to 1,446 s each on 4 vCPUs (Intel Xeon).", "r²SCAN relaxation of the glass in our DFT code, 6 runs (130 atoms): 233 to 2,054 s each on 16 vCPUs (AMD EPYC, Intel Xeon).", "levels of the glass in our DFT code, once with HSE06 and twice with dielectric-dependent PBE0, 6 runs (130 atoms): 219 to 491 s each on 16 vCPUs (AMD EPYC, Intel Xeon).", "melt and quench of the film with PET-MAD, 16 runs (157 atoms): 1,131 to 3,409 s each on 4 vCPUs (AMD EPYC, Intel Xeon).", "relaxation of the sheet on the film with PET-MAD and D3, 16 runs (193 atoms): 766 to 889 s each on 4 vCPUs (AMD EPYC).", "r²SCAN+rVV10 relaxation of the stack in our DFT code, 16 runs (193 atoms): 57 to 166 s each on 16 vCPUs (AMD EPYC, Intel Xeon)."]}